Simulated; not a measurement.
{"formula": "FeCo6Ga3", "space_group": "P2_1/m", "property": "relaxed structure and formation energy", "method": {"name": "r²SCAN", "program": "dft", "known_error": "On magnetic metals in our tests, it missed measured formation enthalpies by 0.08 eV per atom and volumes by 2% on average. Its competing phases and elements may have used any of our builds. Put on one zero, their energies agreed within 0.13 meV per atom in nine of ten, but about one magnetic run in fifty ended in another state."}, "notes": ["A learned potential took the relaxation's first steps, and DFT finished it. No distortion of lower symmetry was looked for, except any that an order of spins or orbitals brings, so the crystal may be unstable against one.", "The hull is built from a list of measured and predicted phases of these elements, in the same method. Most of those were relaxed by a learned potential and then loosely by DFT, which in a few left the potential's cell as it was.", "In our tests the cohesive energies of 22 transition metals missed by 0.4 eV per atom on average, and a compound carries its elements' errors in proportion.", "The states at the Fermi level are averaged over about 0.1 eV.", "A label such as Co1 counts that element's sites, in the structure's order.", "The formation energy is relative to ferromagnetic bcc Fe, ferromagnetic fcc Co (lower in r²SCAN than its usual form) and α-Ga.", "Our list of phases has no other structure of this formula, so none was compared.", "r²SCAN puts the magnetic metals Cr, Fe and Co too low in energy beside many of their compounds, so one that has been made can seem unstable, most of all where that element is among its competing phases. In our tests, the formation energies of CoSb, Co₂P, Zr₂Co, HfCo₂, FeGe, FeSi and Cr₃Si lay about 0.1 to 0.2 eV per atom above measured ones, but those of Pt's alloys with Cr or Fe (CrPt₃, FePt, FePt₃ and Fe₃Pt) lay about as far below.", "r²SCAN can give a metal moments that are too large, or that the real one lacks, and can choose the wrong order."], "structure": {"cell": {"a": 6.975, "b": 4.037, "c": 8.573, "beta": 106.34}, "sites": [["Fe", "2e", 0.0487, 0.25, 0.4007], ["Co", "2e", 0.1396, 0.25, 0.6966], ["Co", "2e", 0.3399, 0.25, 0.2983], ["Co", "2e", 0.5528, 0.25, 0.8979], ["Co", "2e", 0.7576, 0.25, 0.5062], ["Co", "2e", 0.8472, 0.25, 0.801], ["Co", "2e", 0.9572, 0.25, 0.1014], ["Ga", "2e", 0.2505, 0.25, -0.0007], ["Ga", "2e", 0.4482, 0.25, 0.6006], ["Ga", "2e", 0.6535, 0.25, 0.2016]], "relaxed_in": "r²SCAN", "before_relaxation": {"source": "a calculated one from the Alexandria database", "space_group": "P2_1/m", "cell": {"a": 7.005, "b": 4.05, "c": 8.612, "beta": 106.29}, "sites": [["Fe", "2e", 0.0506, 0.25, 0.3996], ["Co", "2e", 0.1434, 0.25, 0.696], ["Co", "2e", 0.3442, 0.25, 0.3001], ["Co", "2e", 0.551, 0.25, 0.9004], ["Co", "2e", 0.7569, 0.25, 0.5037], ["Co", "2e", 0.851, 0.25, 0.7991], ["Co", "2e", 0.9534, 0.25, 0.1021], ["Ga", "2e", 0.2448, 0.25, 0.0021], ["Ga", "2e", 0.4518, 0.25, 0.6018], ["Ga", "2e", 0.6532, 0.25, 0.2016]]}}, "values": {"formation_energy_eV_per_atom": -0.149, "energy_above_hull_meV_per_atom": 28, "cohesive_energy_eV_per_atom": 4.3, "band_gap_eV": 0.0, "states_at_fermi_level_per_eV_per_atom": 0.27, "unenhanced_sommerfeld_coefficient_mJ_per_K2_per_mol_of_atoms": 0.64, "density_g_per_cm3": 8.87, "volume_Å3_per_atom": 11.58, "magnetic_order": "ferromagnetic", "kind_of_order_is_decided_in_this_method": true, "net_moment_μB_per_formula_unit": 11.25, "dimensions_of_bonding": 3, "is_polar": false, "nearest_neighbours_Å": {"Co–Co": 2.42, "Fe–Co": 2.42, "Co–Ga": 2.44}, "neighbours": {"Fe": "8 Co at 2.42 to 2.46 Å, 2 Ga at 2.80 and 2.83 Å and 2 Fe at 2.84 Å", "Co1 and Co4": "3 Fe at 2.42 to 2.44 Å, 7 Co at 2.43 to 2.96 Å and 4 Ga at 2.49 to 2.51 Å", "Co2": "7 Co (2 at 2.42 and 5 at 2.73 to 2.86 Å), 1 Fe at 2.43 Å and 5 Ga at 2.46 to 2.55 Å", "Co3": "7 Co (1 at 2.42 and 6 at 2.86 to 2.91 Å) and 7 Ga at 2.45 to 2.50 Å", "Co5": "8 Co at 2.42 to 2.47 Å and 4 Ga (1 at 2.83 and 3 at 2.85 Å)", "Co6": "4 Ga (1 at 2.44, 2 at 2.49 and 1 at 2.50 Å), 9 Co at 2.45 to 2.87 Å and 1 Fe at 2.46 Å", "Ga1": "11 Co (8 at 2.44 to 2.50 and 3 at 2.85 Å) and 3 Ga (2 at 2.85 and 1 at 2.86 Å)", "Ga2": "9 Co (8 at 2.45 to 2.51 and 1 at 2.83 Å), 1 Fe at 2.83 Å and 4 Ga (2 at 2.85 and 2 at 2.88 Å)", "Ga3": "8 Co at 2.49 to 2.55 Å, 1 Fe at 2.80 Å and 5 Ga (4 at 2.85 and 1 at 2.86 Å)"}, "lowest_mixture_of_other_formulas": [{"formula": "CoGa", "space_group": "Pm-3m", "share_of_atoms": 0.4, "formation_energy_eV_per_atom": -0.189, "structure_is_from": "the Materials Project"}, {"formula": "Co2FeGa", "space_group": "Fm-3m", "share_of_atoms": 0.4, "formation_energy_eV_per_atom": -0.252, "structure_is_from": "the Materials Project"}, {"formula": "Co", "share_of_atoms": 0.2}], "energy_above_that_mixture_meV_per_atom": 28}, "notes_on_the_results": {"notes": ["Its electrons could fill whole bands, but these overlap the next by at least 1.76 eV."]}, "run_times": {"relaxation_and_ground_state": ["The learned potential PET-OMat, first guess at the structure, which DFT may not use (20 atoms): 8 s on 4 vCPUs (Intel Xeon).", "r²SCAN single point, 2 runs (20 atoms, spin-polarised): 43 s (48 k-points) and 2.0 min (200 k-points, light settings) on 4 vCPUs (Intel Xeon).", "r²SCAN single point, 7 runs (light settings): from 19 s (20 atoms, 200 k-points) to 1.8 min (40 atoms, 100 k-points, spin-polarised) on 16 vCPUs, summing to 5.8 min.", "r²SCAN single point, 5 runs (spin-polarised): from 4 s (40 atoms, 120 k-points, light settings) to 6 s (40 atoms, 180 k-points) on one H100 GPU, summing to 22 s.", "r²SCAN relaxation, 3 runs (spin-polarised): from 73 s (20 atoms, 168 k-points, 5 steps) to 2.5 min (20 atoms, 168 k-points, 7 steps) on 16 vCPUs (Intel Xeon), summing to 5.0 min.", "r²SCAN single point, with its SCF unconverged, 28 runs (spin-polarised, light settings): from 2.4 min (20 atoms, 200 k-points) to 10 min (40 atoms, 120 k-points) on 16 vCPUs, summing to 2.5 h.", "r²SCAN single point, with its SCF unconverged, 5 runs (20 atoms, 200 k-points, spin-polarised, light settings): 12 to 29 min each on 4 vCPUs, summing to 90 min.", "r²SCAN single point, 24 runs (spin-polarised, light settings): from 85 s (20 atoms, 200 k-points) to 15 min (40 atoms, 100 k-points) on 32 vCPUs, summing to 2.5 h.", "r²SCAN single point, 13 runs (spin-polarised, light settings): from 70 s (20 atoms, 200 k-points) to 5.4 min (40 atoms, 120 k-points) on one H100 GPU, summing to 41 min.", "r²SCAN single point (20 atoms, 200 k-points, spin-polarised, light settings): 52 s on 16 vCPUs (AMD EPYC).", "r²SCAN single point with band energies (20 atoms, 360 k-points, bands at 136 k-points, spin-polarised): 5 s on one H100 GPU.", "r²SCAN single point with band energies (20 atoms, 360 k-points, bands at 136 k-points, spin-polarised): 62 s on 16 vCPUs (AMD EPYC).", "Together these used 130 vCPU-hours and 42 min of an H100."]}}